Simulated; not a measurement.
{"formula": "Cu2Al2Te3Se", "space_group": "C2", "property": "point defect", "of": {"defect": "N on Se's site"}, "method": {"name": "r²SCAN+rVV10 supercell at one k-point, searched from several starting structures in PBEsol, corrected for its size, and set against HSE06's band edges", "program": "VASP 6.6.1, with our DFT code for the band edges and the permittivity, and pydefect 0.10.1 for the correction", "known_error": "Twenty-four acceptors' levels were 0.26 eV from measured ones on average, and mostly too deep; formation energies were 0.5 eV off for Schottky and Frenkel pairs, nearly all in halides, and a like calculation of neutral oxygen vacancies was 0.8 eV off."}, "notes": ["Charges from +1 to −1 were calculated, in a supercell of 48 atoms whose images lie 11.0 Å apart. There, at one mean-value k-point, away from Γ, VASP relaxed ten defect structures with PBEsol, and then, with r²SCAN+rVV10, the best at each charge that the defect held. A relaxation stops, often at its first step in the second functional, once it is predicted to gain under 4 meV more in the first or 8 meV in the second, and that gain is counted. One that runs out of steps may have up to 50 meV left. The size correction (after Kumagai and Oba) uses a static permittivity of 9.7 to 10.1 by axis.", "N₂ is taken as no richer than at 1000 K and 1 bar, and all else is at 0 K.", "Only the nearest neighbours are listed, so longer bonds may be left out.", "The remaining notes are on the crystal's structure and ground state.", "r²SCAN+rVV10 puts Cu's and Ag's filled d levels too high, so such a compound's gap is typically 0.6 to 1.1 eV too narrow, and can close."], "caution": "Some of these results are doubtful; see the notes after them.", "structure": {"cell": {"a": 13.076, "b": 5.901, "c": 5.909, "beta": 116.39}, "sites": [["Cu", "4c", 0.1195, 0, 0.8569], ["Al", "4c", 0.1204, 0.474, 0.3827], ["Te", "2a", 0, 0.7421, 0], ["Te", "4c", 0.2498, 0.7359, 0.7594], ["Se", "2b", 0, 0.236, 0.5]], "relaxed_in": "r²SCAN+rVV10", "starting_structure": "a calculated one from the Open Quantum Materials Database"}, "values": {"host_band_gap_eV": 2.05, "stable_charges": [0, -1], "transition_levels": [{"charges": "0/-1", "above_valence_band_eV": 0.06, "below_conduction_band_eV": 1.99, "kind": "shallow acceptor"}], "formation_energy_with_fermi_level_at_valence_band_top_eV": {"0": 2.92, "-1": 2.98}, "formation_energy_with_fermi_level_in_mid_gap_eV": 1.96, "growth_for_these_energies": {"favours_the_defect": "most", "chemical_potentials_from_elements_at_0_K_eV": {"N": -1.97, "Se": -0.73}, "in_equilibrium_with": ["the phases into which the crystal would decompose, in its place", "solid CuAlSe₂ from the Materials Project", "solid CuAlTe₂ from the Materials Project", "solid AlN from the Materials Project", "solid Cu₅Te₄ from our own calculations", "solid CuAl₅Se₈ (structure by analogy)"]}}, "ground_state": {"method": "r²SCAN+rVV10", "program": "our DFT code", "energy_above_hull_meV_per_atom": 13, "magnetic_order": "none"}, "notes_on_the_results": {"notes": ["Aligned by the mean electrostatic potential, HSE06's valence-band top lies 0.53 eV below r²SCAN+rVV10's, and its conduction-band bottom 0.10 eV above r²SCAN+rVV10's, whose gap is 1.42 eV with the supercell's settings. These values leave out spin–orbit coupling, which narrows the ground state's gap by 0.10 eV. Unless it is said below, a deep level stays put while those edges move, so its depth changes by that edge's shift.", "The level (0/−1) is shallow: no deeper state of its hole was found by a search that began in PBEsol, and a hydrogen-like model with a calculated band mass of 0.43 free-electron masses binds it by roughly 0.06 eV.", "At a charge of −1, it has 2 Al at 1.83 Å and 2 Cu at 2.00 Å, where Se had 2 Cu at 2.43 Å and 2 Al at 2.43 Å, and lies 0.3 Å off the site.", "These energies put the crystal 13 meV per atom above its competing phases of other formulas, which is within the functional's error, so it is taken as level with them, which narrows the chemical potentials' range or fixes them.", "At a charge of −1 at least one starting structure didn't settle, or rearranged the whole cell, and is left out.", "With the Fermi level at the valence-band top, the formation energy is 8.61 eV at a charge of +1. By these runs that charge is never stable, and in a larger cell the defect may not keep it."]}, "run_times": {"this_property": ["Our DFT code, r²SCAN single point, 2 runs (8 atoms): 12 s (48 k-points) and 21 s (200 k-points) on 4 vCPUs (AMD EPYC).", "Our DFT code, r²SCAN single point with band energies, 3 runs (8 atoms): from 11 s (48 k-points, bands at 20 k-points) to 24 s (48 k-points, bands at 106 k-points) on 4 vCPUs (AMD EPYC), summing to 57 s.", "Our DFT code, HSE06 single point with band energies (8 atoms, 75 k-points, bands at 3 k-points): 2.0 min on 16 vCPUs (AMD EPYC).", "Our DFT code, r²SCAN DFPT Γ-point phonons, permittivity and Born charges with their ground state (8 atoms, 128 k-points, further k-points of its own for the field's response): 1.7 min on 16 vCPUs (AMD EPYC).", "pydefect, finite-size charge corrections, 9 runs: 2 to 3 s each on 4 vCPUs, summing to 23 s.", "Its runs, timed or not, include those on the perfect crystal, and any on an element, but not those behind its hull of competing phases."]}}